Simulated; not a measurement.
{"formula": "Cr2P2O7", "space_group": "C2/c", "property": "orbital make-up of the electronic states", "method": {"name": "r²SCAN+U (U = 1 eV on Cr), with Löwdin's projections of the states", "program": "our DFT code", "known_error": "In our tests on eleven compounds of Cr to Ni, VASP's U, which acts on other orbitals than our DFT code's, gave the d states 1 to 9 points more of the valence edge, in one made the lowest empty state another band's, and moved the d states' centre up by up to 0.4 eV and the anion's p down by up to 0.6 in the five where those were compared, while another choice of orbitals often changes a share by 10 to 60% of itself."}, "notes": ["Our DFT code projects the states on free atoms' orbitals, made orthogonal by Löwdin's method, and our own script averages over energy, so counts and shares are approximate.", "A shell's centre is the mean energy of the middle 80% of its filled states, over all its element's atoms, and its marks are the means around their 10% and 90% points. Its count includes its share of the bonds, so a formally empty shell has one too.", "What a shell has below the lowest energy that is counted, as in the 2s bands of N, O and F, is left out, so its count can be short.", "Energies are from the valence-band top, and states are counted down to −12 eV. A shell may have gaps between its marks, so its centre is a mean and needn't be a level. Weight in a distant band can pull a mark far out, and the centre too.", "The U lowers the filled states of the shell that it acts on and raises the empty ones, so these figures depend on its size.", "The shares of the highest filled and the lowest empty state are means over any states that are degenerate with them. Those within 0.3 eV can differ, since a flatter band nearby can outweigh that state.", "The rest of the states lies in shells that aren't named, such as most elements' outer s, or in no orbital, as between the atoms. Most metals' empty p shells aren't projected on, so their neighbours' counts and shares take in part of that weight.", "The remaining notes are on the crystal's structure and ground state.", "In our tests on oxides, the gap in r²SCAN with a U missed measured ones by 0.5 eV on average, and was about as often too wide as too narrow.", "r²SCAN+U can choose the wrong magnetic order, or give one to a crystal that really has none."], "caution": "The crystal's structure or ground state is in some doubt; see the notes after the results.", "structure": {"cell": {"a": 20.248, "b": 8.368, "c": 9.34, "beta": 96.26}, "sites": [["Cr", "8f", 0.0105, 0.1873, 0.0232], ["Cr", "8f", 0.1638, 0.3149, 0.1597], ["Cr", "8f", 0.179, 0.3124, 0.6902], ["P", "8f", 0.0625, 0.4813, 0.8526], ["P", "8f", 0.1064, 0.0133, 0.3238], ["P", "8f", 0.2327, 0.0172, 0.5314], ["O", "4e", 0, 0.5869, 0.25], ["O", "8f", 0.0445, 0.0017, 0.406], ["O", "8f", 0.0474, 0.3573, 0.4097], ["O", "8f", 0.0755, 0.3522, 0.9664], ["O", "8f", 0.0987, 0.1468, 0.2135], ["O", "8f", 0.1236, 0.1447, 0.764], ["O", "8f", 0.1204, 0.4913, 0.7582], ["O", "8f", 0.1638, 0.0697, 0.445], ["O", "8f", 0.2163, 0.4964, 0.5789], ["O", "8f", 0.2267, 0.1408, 0.1068], ["O", "8f", 0.248, 0.1563, 0.6337]], "relaxed_in": "r²SCAN+U (U = 1 eV on Cr)", "starting_structure": "a measured one from the Crystallography Open Database"}, "values": {"filled_shells": {"Cr 3d": {"electrons_per_atom": 4.4, "centre_eV": -1.75, "lower_mark_eV": -6.1, "upper_mark_eV": -0.4}, "P 3p": {"electrons_per_atom": 1.0, "centre_eV": -7.82, "lower_mark_eV": -9.5, "upper_mark_eV": -4.7}, "O 2p": {"electrons_per_atom": 4.9, "centre_eV": -5.71, "lower_mark_eV": -8.9, "upper_mark_eV": -3.4}}, "shares_within_0.3_eV_of_the_valence_band_top_percent": {"Cr 3d": 80, "O 2p": 12, "P 3p": 1, "the rest": 7}, "shares_within_0.3_eV_of_the_conduction_band_bottom_percent": {"Cr 3d": 76, "O 2p": 11, "P 3p": 2, "the rest": 11}, "shares_of_the_highest_filled_state_percent": {"Cr 3d": 79, "O 2p": 13, "P 3p": 1, "the rest": 7}, "shares_of_the_lowest_empty_state_percent": {"Cr 3d": 78, "O 2p": 9, "P 3p": 2, "the rest": 11}}, "ground_state": {"method": "r²SCAN+U", "program": "our DFT code", "energy_above_hull_meV_per_atom": 39, "magnetic_order": "antiferromagnetic"}, "notes_on_the_results": {"notes": ["The remaining notes are on the crystal's structure and ground state.", "The electrons with a U may settle in several states, and this is the lowest that a search found in this cell."]}, "run_times": {"this_property": ["Our DFT code, r²SCAN+U single point with density of states (66 atoms, 48 k-points, 294-point k-mesh for the density of states, spin-polarised): 21 min on 16 vCPUs (AMD EPYC)."]}}